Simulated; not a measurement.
{"formula": "HfAgZn4", "space_group": "P4/mmm", "property": "relaxed structure and formation energy", "method": {"name": "r²SCAN", "program": "dft", "known_error": "On alloys and other crystals with few anions or none in our tests, it missed measured formation enthalpies by 0.05 eV per atom and volumes by 1.5% on average. Its competing phases and elements may have used any of our builds. Put on one zero, their energies agreed within 0.13 meV per atom in nine of ten, but about one magnetic run in fifty ended in another state."}, "notes": ["The values with spin–orbit coupling rest on a further run, with no atom moved. All the others leave it out.", "The hull is built from a list of measured and predicted phases of these elements, in the same method. Most of those were relaxed by a learned potential and then loosely by DFT, which in a few left the potential's cell as it was.", "In our tests the cohesive energies of 22 transition metals missed by 0.4 eV per atom on average, and a compound carries its elements' errors in proportion.", "The states at the Fermi level are averaged over about 0.1 eV.", "A label such as Zn1 counts that element's sites, in the structure's order.", "The formation energy is relative to hcp Hf, fcc Ag and hcp Zn.", "Our list of phases has no other structure of this formula, so none was compared."], "values": {"formation_energy_eV_per_atom": -0.111, "energy_above_hull_meV_per_atom": 69, "cohesive_energy_eV_per_atom": 2.63, "band_gap_eV": 0.0, "states_at_fermi_level_per_eV_per_atom": 0.32, "unenhanced_sommerfeld_coefficient_mJ_per_K2_per_mol_of_atoms": 0.77, "density_g_per_cm3": 9.68, "volume_Å3_per_atom": 15.66, "magnetic_order": "none", "formation_energy_with_spin_orbit_eV_per_atom": -0.11, "band_gap_with_spin_orbit_eV": 0.0, "states_at_fermi_level_with_spin_orbit_per_eV_per_atom": 0.33, "dimensions_of_bonding": 3, "is_polar": false, "nearest_neighbours_Å": {"Zn–Zn": 2.61, "Ag–Zn": 2.74, "Hf–Zn": 2.88}, "neighbours": {"Hf": "8 Zn at 2.88 Å and 4 Hf at 3.03 Å", "Ag": "8 Zn at 2.74 Å and 4 Ag at 3.03 Å", "Zn1": "8 Zn (4 at 2.61 and 4 at 3.03 Å) and 4 Ag at 2.74 Å", "Zn2": "8 Zn (4 at 2.61 and 4 at 3.03 Å) and 4 Hf at 2.88 Å"}, "lowest_mixture_of_other_formulas": [{"formula": "Hf6Zn23", "space_group": "Fm-3m", "share_of_atoms": 0.659, "formation_energy_eV_per_atom": -0.219, "structure_is_from": "Alexandria"}, {"formula": "Ag2Zn", "space_group": "P-62m", "share_of_atoms": 0.25, "formation_energy_eV_per_atom": -0.038, "structure_is_from": "Alexandria"}, {"formula": "HfZn2", "space_group": "Fd-3m", "share_of_atoms": 0.091, "formation_energy_eV_per_atom": -0.288, "structure_is_from": "the Materials Project"}], "energy_above_that_mixture_meV_per_atom": 69}, "structure": {"cell": {"a": 3.029, "c": 10.238}, "sites": [["Hf", "1a", 0, 0, 0], ["Ag", "1d", 0.5, 0.5, 0.5], ["Zn", "2g", 0, 0, 0.3327], ["Zn", "2h", 0.5, 0.5, 0.1874]], "relaxed_in": "r²SCAN", "before_relaxation": {"source": "a calculated one from the Alexandria database", "space_group": "P4/mmm", "cell": {"a": 3.036, "c": 10.615}, "sites": [["Hf", "1a", 0, 0, 0], ["Ag", "1d", 0.5, 0.5, 0.5], ["Zn", "2g", 0, 0, 0.334], ["Zn", "2h", 0.5, 0.5, 0.1838]]}}, "notes_on_the_results": {"notes": ["DFT reaches this structure both by itself and after a learned potential has taken the relaxation's first steps. No distortion of lower symmetry was looked for, except any that an order of spins or orbitals brings, so the crystal may be unstable against one.", "No lower state came from starting with parallel or opposed spins."]}, "run_times": {"relaxation_and_ground_state": ["The learned potential PET-MAD, first guess at the structure, which DFT may not use (6 atoms): 15 s on 4 vCPUs (AMD EPYC).", "r²SCAN single point, 13 runs: from 9 s (6 atoms, 324 k-points, light settings) to 45 s (12 atoms, 200 k-points, spin-polarised, light settings) on 4 vCPUs (Intel Xeon), summing to 4.1 min.", "r²SCAN relaxation, 2 runs (6 atoms): 15 s (243 k-points, 5 steps) and 26 s (392 k-points, 7 steps) on 4 vCPUs (Intel Xeon).", "r²SCAN relaxation (6 atoms, 972 k-points, 5 steps): 15 s on 16 vCPUs (Intel Xeon).", "r²SCAN single point with band energies (6 atoms, 486 k-points, bands at 234 k-points): 29 s on 4 vCPUs (Intel Xeon).", "r²SCAN single point with density of states (6 atoms, 200 k-points, 1,600-point k-mesh for the density of states): 20 s on 4 vCPUs (Intel Xeon).", "r²SCAN+SOC single point with density of states (6 atoms, 200 k-points, 1,600-point k-mesh for the density of states): 18 s on 16 vCPUs (Intel Xeon).", "Together these used 32 vCPU-minutes."]}}